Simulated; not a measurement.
{"material": "amorphous SiO₂/largely crystalline HfO₂ with an oxide layer of 50% Y and 50% Zr", "family": "dipole layers between amorphous silica and largely crystalline hafnia", "design": {"dopant": "Y", "codopant": "Zr", "share": 50}, "added_cations_1e14_per_cm2": {"Y": 3.63, "Zr": 3.63}, "method": "Learned potentials made this structure. NEP89 quenched the two films, and PET-MAD relaxed them, and then, with every mass set to 25 u, melted the middle of the stack at 5000 K, held it at 3200 K for 4.5 ps, cooled it to 1400 K in 9 ps and then to 100 K, and relaxed it. r²SCAN at 500 eV (PAW, Γ point, dipole correction) then relaxed it for up to 12 steps, towards 0.12 eV/Å. Atoms tagged 0 stayed where the potentials put them, and those tagged 2 moved as one body. The undoped stacks' and crystalline oxides' values were calculated beforehand in the DFT code, with the same PAW files. A threshold shift is the vacuum step of a blank, which is the same stack with a layer of HfO₂, less this stack's.", "check_against_measurements": "This method missed its check: for six elements, differences between mean shifts were 0.32 V off, where 0.25 was allowed and predicting no change gives 0.44. That supports a large change's direction, and not its size. The other quantities are unchecked. Measured with Y alone, in other stacks: −0.14 V for 0.1 nm of its oxide, and −0.22 V for 0.7 nm (Zheng et al., IEEE Transactions on Electron Devices, 2022). No measured shift was compared for Zr.", "limits": "There is no silicon channel, gate metal or fixed charge, and the layer was put at the interface by hand. The potentials have no explicit long-range electrostatics. PET-MAD's energies favour large dipoles more than r²SCAN's do, so it probably exaggerates differences between layers. The slab's free faces can set its gap. The melt's height is fixed by an assumed volume for each oxide, which the added thickness mostly repeats.", "note": "This is one small glass. Its step scatters from glass to glass by 0.6 to 1.2 V, depending on the layer, so only the mean of many is a prediction. A state's shares are as the DFT code divides it among the atoms, and another division would give other shares.", "zero_of_the_shifts": "The blank only adds HfO₂ to HfO₂, which should shift nothing, yet its vacuum step lies 0.26 ± 0.05 V from that of the stack with no layer, for an unknown cause. So the zero of these shifts is unsure by about that much, and those from the blank were mostly more negative than the measured ones.", "threshold_shift_of_all_cells_V": {"mean": -0.286, "standard_error": 0.068, "cells": 128, "mean_from_the_stack_with_no_layer": -0.021}, "r2SCAN": {"vacuum_step_hafnia_less_silica_eV": -2.801, "slab_gap_eV": 3.461, "highest_filled_state_shares": {"O": 0.96, "Si": 0.02, "Hf": 0.01, "Y": 0.0, "Zr": 0.01}, "lowest_empty_state_shares": {"O": 0.39, "Si": 0.0, "Hf": 0.6, "Y": 0.0, "Zr": 0.01}, "threshold_shift_V": 1.506, "largest_force_left_eV_per_angstrom": 0.227, "dopants": {"Y": {"effective_coordination_number": 5.1, "oxygen_bond_angstrom": 2.253, "share_of_its_oxygens_on_Si": 0.48, "share_of_its_oxygens_on_Hf": 0.52}, "Zr": {"effective_coordination_number": 4.59, "oxygen_bond_angstrom": 2.061, "share_of_its_oxygens_on_Si": 0.33, "share_of_its_oxygens_on_Hf": 0.57}}, "Si_O_Si_bridges": 41, "oxygens_on_one_Si": 14, "O_O_bonds": 0}, "structure_from_the_learned_potentials": {"cell_angstrom": [10.5, 10.5, 29.0], "elements": "O O Si O O O O Si O O O Si O O O Si O Si Si O O O O O O O Si O Si Si O O O Si O O Si O Si O Si O O O O Si O O Si O Si O O O O Si O O Si O O Si Si O O Si Si O Si Si O O O O Hf O O O O O O O O O Hf Hf O Hf Hf O O Hf O Hf O O O Hf O Hf Hf O O O O O O Hf Hf O O O Hf Hf O O Hf O Hf O O Hf O O O Hf O O O O Hf Hf O Hf O O O Hf O O O O Hf Hf O O O O Y Zr O O O O O Y Zr Zr O Y O Y O O O Zr", "tags": "1000100110000110010010110010011010101111100110011111001110000100111100112212111222122212111221121121212122212211121212112222122111122211211121211111111111111111111111", "positions_angstrom": [[6.363, 9.142, 9.788], [10.329, 9.98, 5.374], [3.38, 1.358, 6.077], [6.757, 5.049, 8.271], [0.795, 9.267, 9.793], [6.169, 8.656, 5.574], [4.841, 9.188, 7.756], [3.505, 8.923, 11.554], [5.256, 5.525, 10.62], [3.032, 5.545, 5.149], [8.821, 7.913, 5.45], [7.364, 7.682, 6.117], [7.902, 3.769, 6.302], [8.276, 7.399, 10.179], [2.978, 2.243, 10.282], [0.332, 0.782, 6.192], [10.494, 8.426, 7.482], [4.068, 2.124, 9.119], [10.331, 9.633, 8.571], [9.469, 2.91, 8.298], [9.339, 4.574, 10.438], [4.723, 3.605, 8.898], [3.021, 5.062, 12.267], [5.256, 0.992, 9.366], [10.488, 4.592, 6.594], [1.016, 7.548, 5.183], [10.271, 3.498, 9.617], [3.54, 8.05, 5.811], [9.413, 3.357, 6.737], [4.333, 6.02, 11.876], [0.433, 4.714, 12.588], [0.295, 0.471, 7.796], [0.264, 2.463, 10.755], [10.304, 8.426, 5.852], [3.594, 7.337, 11.345], [1.853, 0.997, 5.756], [0.555, 9.094, 11.386], [7.824, 8.315, 12.609], [6.808, 3.039, 12.117], [8.194, 7.786, 15.528], [9.391, 4.643, 12.039], [9.912, 2.078, 5.87], [6.963, 6.157, 5.814], [6.783, 3.436, 10.536], [0.945, 4.496, 9.055], [3.625, 4.202, 5.915], [1.872, 6.428, 7.314], [2.007, 9.293, 12.074], [7.702, 8.513, 9.154], [3.738, 9.571, 10.1], [5.916, 4.444, 9.575], [9.922, 10.081, 11.864], [3.558, 1.579, 7.684], [3.666, 2.724, 5.225], [8.441, 3.393, 12.58], [5.043, 9.886, 9.214], [4.642, 9.382, 12.6], [4.324, 0.111, 5.61], [2.386, 6.914, 5.83], [5.187, 4.408, 6.282], [7.48, 7.823, 7.717], [8.802, 7.407, 11.704], [4.714, 9.126, 6.155], [2.556, 3.998, 7.138], [0.635, 1.708, 13.372], [1.823, 5.097, 13.443], [7.677, 1.984, 16.121], [5.153, 6.388, 13.258], [6.7, 4.818, 6.659], [1.29, 4.928, 7.55], [8.56, 5.968, 12.472], [8.779, 9.723, 9.022], [6.396, 5.721, 23.787], [1.146, 8.475, 22.026], [8.76, 5.854, 16.203], [1.137, 5.747, 21.835], [1.181, 4.661, 17.956], [3.419, 4.892, 16.461], [5.836, 8.403, 17.447], [4.65, 8.477, 22.015], [4.648, 0.502, 21.83], [6.396, 0.471, 23.782], [5.684, 3.788, 12.935], [2.893, 5.722, 23.781], [9.898, 9.595, 22.324], [8.144, 1.758, 23.419], [2.826, 4.773, 20.182], [8.145, 7.007, 23.417], [1.259, 0.561, 19.747], [2.544, 2.027, 19.402], [2.665, 8.422, 16.419], [4.646, 1.76, 23.413], [4.644, 3.225, 22.024], [8.193, 0.213, 19.517], [6.297, 9.866, 20.104], [9.896, 8.159, 23.851], [2.101, 1.949, 16.68], [0.957, 5.658, 19.711], [6.394, 8.162, 23.838], [4.849, 8.598, 19.097], [4.645, 7.012, 23.408], [4.647, 3.568, 18.666], [6.393, 2.912, 23.848], [10.415, 7.095, 16.805], [1.142, 3.222, 22.024], [9.893, 5.718, 23.787], [8.152, 8.472, 22.026], [10.469, 8.4, 18.393], [9.891, 4.342, 22.317], [9.892, 2.91, 23.844], [6.706, 4.59, 20.168], [9.953, 4.624, 15.353], [7.953, 6.376, 19.894], [2.892, 4.343, 22.317], [10.0, 9.79, 20.184], [2.899, 8.161, 23.838], [2.769, 3.461, 17.842], [9.899, 0.469, 23.796], [7.244, 9.267, 16.529], [4.027, 6.818, 18.638], [2.893, 2.911, 23.844], [2.899, 9.594, 22.313], [8.151, 0.496, 21.839], [4.647, 5.747, 21.831], [9.84, 7.094, 19.856], [1.144, 1.758, 23.416], [2.9, 0.47, 23.78], [8.203, 5.493, 18.137], [4.283, 10.463, 18.159], [8.503, 9.051, 18.214], [4.761, 5.369, 19.681], [6.396, 4.343, 22.318], [8.142, 3.218, 22.024], [1.142, 7.009, 23.415], [9.623, 1.708, 19.297], [6.991, 1.913, 19.58], [8.143, 5.746, 21.835], [2.911, 10.393, 16.743], [6.16, 7.164, 19.936], [2.835, 9.803, 20.224], [1.141, 0.5, 21.835], [7.472, 0.69, 17.156], [6.402, 9.594, 22.313], [6.73, 7.511, 14.012], [8.878, 1.554, 15.078], [1.065, 10.101, 17.976], [9.75, 4.478, 20.185], [1.593, 7.232, 18.714], [4.797, 1.44, 19.73], [2.044, 2.474, 12.097], [3.615, 1.514, 12.787], [8.276, 3.161, 17.088], [10.412, 7.618, 11.718], [6.93, 5.694, 15.194], [6.298, 9.353, 14.723], [9.112, 1.172, 12.827], [2.045, 6.563, 16.556], [5.069, 0.527, 13.612], [6.289, 2.427, 15.413], [0.449, 2.726, 15.282], [2.167, 3.644, 14.084], [5.243, 4.363, 14.916], [4.007, 0.356, 15.256], [6.8, 1.444, 12.501], [1.824, 6.282, 14.508], [8.344, 3.326, 19.087]]}, "structure_after_r2SCAN": {"cell_angstrom": [10.5, 10.5, 29.0], "elements": "O O Si O O O O Si O O O Si O O O Si O Si Si O O O O O O O Si O Si Si O O O Si O O Si O Si O Si O O O O Si O O Si O Si O O O O Si O O Si O O Si Si O O Si Si O Si Si O O O O Hf O O O O O O O O O Hf Hf O Hf Hf O O Hf O Hf O O O Hf O Hf Hf O O O O O O Hf Hf O O O Hf Hf O O Hf O Hf O O Hf O O O Hf O O O O Hf Hf O Hf O O O Hf O O O O Hf Hf O O O O Y Zr O O O O O Y Zr Zr O Y O Y O O O Zr", "tags": "1000100110000110010010110010011010101111100110011111001110000100111100112212111222122212111221121121212122212211121212112222122111122211211121211111111111111111111111", "positions_angstrom": [[6.377, 9.143, 9.786], [10.329, 9.98, 5.374], [3.38, 1.358, 6.077], [6.757, 5.049, 8.271], [0.82, 9.3, 9.785], [6.169, 8.656, 5.574], [4.841, 9.188, 7.756], [3.54, 8.843, 11.514], [5.35, 5.51, 10.594], [3.032, 5.545, 5.149], [8.821, 7.913, 5.45], [7.364, 7.682, 6.117], [7.902, 3.769, 6.302], [8.334, 7.358, 10.066], [2.914, 2.252, 10.194], [0.332, 0.782, 6.192], [10.494, 8.426, 7.482], [4.069, 2.124, 9.097], [10.331, 9.633, 8.571], [9.469, 2.91, 8.298], [9.334, 4.637, 10.394], [4.723, 3.605, 8.898], [3.104, 4.972, 12.158], [5.243, 0.99, 9.388], [10.488, 4.592, 6.594], [1.016, 7.548, 5.183], [10.248, 3.517, 9.61], [3.54, 8.05, 5.811], [9.413, 3.357, 6.737], [4.388, 5.977, 11.808], [0.493, 4.805, 12.449], [0.295, 0.471, 7.796], [0.144, 2.461, 10.784], [10.304, 8.426, 5.852], [3.603, 7.263, 11.269], [1.853, 0.997, 5.756], [0.623, 9.034, 11.367], [7.824, 8.383, 12.369], [6.896, 3.042, 12.06], [8.473, 7.935, 15.161], [9.424, 4.726, 11.994], [9.912, 2.078, 5.87], [6.963, 6.157, 5.814], [6.832, 3.401, 10.479], [0.957, 4.471, 9.058], [3.625, 4.202, 5.915], [1.872, 6.428, 7.314], [2.064, 9.201, 12.078], [7.712, 8.52, 9.133], [3.758, 9.544, 10.091], [5.949, 4.416, 9.546], [9.996, 9.97, 11.937], [3.558, 1.579, 7.684], [3.666, 2.724, 5.225], [8.467, 3.497, 12.552], [5.054, 9.882, 9.204], [4.71, 9.258, 12.547], [4.324, 0.111, 5.61], [2.386, 6.914, 5.83], [5.187, 4.408, 6.282], [7.48, 7.823, 7.717], [8.855, 7.432, 11.582], [4.714, 9.126, 6.155], [2.556, 3.998, 7.138], [0.834, 1.68, 13.307], [1.879, 5.124, 13.314], [8.035, 2.05, 15.964], [5.237, 6.36, 13.167], [6.7, 4.818, 6.659], [1.29, 4.928, 7.55], [8.584, 6.048, 12.441], [8.782, 9.742, 9.03], [6.694, 5.803, 23.444], [1.444, 8.557, 21.684], [9.043, 6.04, 15.885], [1.436, 5.829, 21.492], [1.425, 4.755, 17.637], [3.684, 4.997, 16.226], [6.163, 8.495, 17.131], [4.948, 8.559, 21.672], [4.947, 0.584, 21.487], [6.694, 0.553, 23.44], [5.724, 3.679, 12.906], [3.192, 5.804, 23.438], [10.197, 9.677, 21.981], [8.442, 1.84, 23.076], [3.121, 4.862, 19.822], [8.443, 7.089, 23.074], [1.532, 0.674, 19.415], [2.86, 2.123, 19.15], [3.028, 8.54, 16.112], [4.944, 1.842, 23.07], [4.943, 3.308, 21.681], [8.479, 0.28, 19.182], [6.599, 9.947, 19.77], [10.194, 8.242, 23.508], [2.324, 2.044, 16.467], [1.246, 5.76, 19.379], [6.692, 8.244, 23.496], [5.134, 8.677, 18.743], [4.944, 7.094, 23.065], [4.946, 3.649, 18.332], [6.692, 2.994, 23.505], [10.706, 7.211, 16.514], [1.44, 3.305, 21.681], [10.191, 5.8, 23.444], [8.45, 8.554, 21.683], [10.758, 8.499, 18.1], [10.189, 4.424, 21.974], [10.191, 2.992, 23.501], [7.014, 4.674, 19.833], [10.071, 4.731, 14.987], [8.239, 6.445, 19.533], [3.19, 4.425, 21.974], [10.3, 9.838, 19.854], [3.197, 8.244, 23.495], [3.016, 3.549, 17.584], [10.197, 0.552, 23.453], [7.567, 9.369, 16.202], [4.321, 6.891, 18.277], [3.191, 2.993, 23.501], [3.197, 9.676, 21.97], [8.45, 0.578, 21.496], [4.945, 5.829, 21.488], [10.131, 7.144, 19.53], [1.442, 1.84, 23.073], [3.198, 0.552, 23.438], [8.496, 5.507, 17.793], [4.566, 10.55, 17.848], [8.776, 9.056, 17.926], [5.065, 5.45, 19.33], [6.694, 4.425, 21.975], [8.44, 3.301, 21.681], [1.441, 7.091, 23.072], [9.98, 1.763, 19.11], [7.323, 2.011, 19.264], [8.441, 5.828, 21.492], [3.196, 10.516, 16.432], [6.444, 7.232, 19.589], [3.109, 9.866, 19.895], [1.439, 0.582, 21.492], [7.816, 0.743, 16.99], [6.7, 9.677, 21.97], [6.818, 7.574, 13.808], [9.028, 1.52, 14.788], [1.344, 10.2, 17.655], [10.064, 4.561, 19.871], [1.895, 7.339, 18.411], [5.116, 1.535, 19.385], [2.213, 2.488, 12.071], [3.754, 1.444, 12.58], [8.997, 3.035, 16.862], [10.472, 7.548, 11.608], [7.122, 5.871, 15.055], [6.469, 9.452, 14.512], [9.373, 1.31, 12.493], [2.373, 6.687, 16.3], [5.28, 0.481, 13.341], [6.66, 2.728, 15.534], [0.509, 2.773, 15.194], [2.186, 3.694, 14.004], [5.507, 4.462, 14.86], [4.373, 0.638, 15.073], [6.97, 1.436, 12.386], [1.997, 6.366, 14.308], [8.714, 3.39, 18.808]]}, "run_times": ["melt and quench of 2 cells with the learned potential PET-MAD, 64 runs (166 atoms): 2,063 to 6,118 s each on 4 vCPUs (AMD EPYC, Intel Xeon).", "r²SCAN relaxation, 128 runs (166 atoms): 125 to 1,102 s each on 16 vCPUs (AMD EPYC, Intel Xeon).", "HSE06 single point, 4 runs (166 atoms): 423 to 1,475 s each on 16 vCPUs (AMD EPYC, Intel Xeon)."]}